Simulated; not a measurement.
{"series": "V in the voids of amorphous compounds that are half Ta", "what_changes": "the other half", "about": "These values are gathered from the members' own records, and the series may have further members that aren't given here. A pair of members is compared in the methods that have both. The methods disagree on it if two put it in opposite orders, each by more than any stated margin, and it's otherwise too close to tell if one is within that margin. Signs are counted likewise. A percentage is null where the mean size is within the margin. Agreement between methods doesn't show that they're right.", "quantities": [{"quantity": "the mean solution energy of an extra atom that was put into a void, against its element, in eV", "methods_and_checks": ["Plane-wave PAW DFT, on paths that a learned potential proposed, in cells of 100 to 120 atoms that learned potentials quenched. The other methods are single points on them, and PBEsol's and RPBE's are scaled to their own volumes. This missed its check. It rests on three loose measurements of Cu's activation energy, with a mark of 25% on average. The last probably includes the energy of solution, and our mean top over the element is 58% under it. We found no value that we could use for amorphous Ta–N, Ta–Si–N, Ti–Si–N, W–N or a carbide. In 32 scored cases in metallic glasses the same barrier was on average 53% off, and too low in all. So these single hops' barriers and rates shouldn't be taken for those of long-range diffusion. No solution energy was checked. Sites differ, so in nitrides and carbides a case's mean solution energy has a standard error of about 0.24 eV (34% of its typical size), and its mean barrier one of 0.23 eV (18%). In other hosts those are 0.16 eV (26%) and 0.18 eV (16%)."], "members": [{"member": "amorphous TaC", "note": "In 1 of 6 places it took a host atom's site. Its record has doubts on 4 of 6 places.", "r²SCAN": -1.16, "PBEsol": -1.58, "RPBE": -1.09}, {"member": "amorphous Ta₅₀C₂₅N₂₅", "note": "Its record has doubts on 2 of 6 places.", "r²SCAN": -0.77, "PBEsol": -1.06, "RPBE": -0.64}, {"member": "amorphous Ta₅₀N₃₂O₁₈", "note": "In 1 of 6 places it took a host atom's site. Its record has doubts on 2 of 6 places.", "PBEsol": -0.1, "RPBE": 0.42}]}, {"quantity": "the mean barrier of the lowest single hop that was found from where it came to rest, in eV", "methods_and_checks": ["Plane-wave PAW DFT, on paths that a learned potential proposed, in cells of 100 to 120 atoms that learned potentials quenched. The other methods are single points on them, and PBEsol's and RPBE's are scaled to their own volumes. This missed its check. It rests on three loose measurements of Cu's activation energy, with a mark of 25% on average. The last probably includes the energy of solution, and our mean top over the element is 58% under it. We found no value that we could use for amorphous Ta–N, Ta–Si–N, Ti–Si–N, W–N or a carbide. In 32 scored cases in metallic glasses the same barrier was on average 53% off, and too low in all. So these single hops' barriers and rates shouldn't be taken for those of long-range diffusion. No solution energy was checked. Sites differ, so in nitrides and carbides a case's mean solution energy has a standard error of about 0.24 eV (34% of its typical size), and its mean barrier one of 0.23 eV (18%). In other hosts those are 0.16 eV (26%) and 0.18 eV (16%)."], "members": [{"member": "amorphous TaC", "note": "In 1 of 6 places it took a host atom's site. Its record has doubts on 4 of 6 places.", "r²SCAN": 1.38, "PBEsol": 1.48, "RPBE": 1.36}, {"member": "amorphous Ta₅₀C₂₅N₂₅", "note": "Its record has doubts on 2 of 6 places.", "r²SCAN": 2.24, "PBEsol": 2.22, "RPBE": 2.07}, {"member": "amorphous Ta₅₀N₃₂O₁₈", "note": "In 1 of 6 places it took a host atom's site. Its record has doubts on 2 of 6 places.", "r²SCAN": 0.86, "PBEsol": 0.98, "RPBE": 0.93}], "agreement": {"margin": 0.05, "all methods": {"on_each_member's_sign": {"agree": 3, "disagree": 0}, "on_each_pair's_order": {"agree": 3, "disagree": 0}}, "PBEsol against r²SCAN": {"on_each_member's_sign": {"agree": 3, "disagree": 0}, "on_each_pair's_order": {"agree": 3, "disagree": 0}, "mean_difference": 0.0667, "mean_absolute_difference_as_percent_of_the_mean_size": 5.4, "mean_absolute_difference_in_changes_between_members_as_percent_of_their_mean_size": 10.1}, "RPBE against r²SCAN": {"on_each_member's_sign": {"agree": 3, "disagree": 0}, "on_each_pair's_order": {"agree": 3, "disagree": 0}, "mean_difference": -0.04, "mean_absolute_difference_as_percent_of_the_mean_size": 5.8, "mean_absolute_difference_in_changes_between_members_as_percent_of_their_mean_size": 17.4}}}, {"quantity": "the mean energy at that hop's top, against the guest's element, in eV", "methods_and_checks": ["Plane-wave PAW DFT, on paths that a learned potential proposed, in cells of 100 to 120 atoms that learned potentials quenched. The other methods are single points on them, and PBEsol's and RPBE's are scaled to their own volumes. This missed its check. It rests on three loose measurements of Cu's activation energy, with a mark of 25% on average. The last probably includes the energy of solution, and our mean top over the element is 58% under it. We found no value that we could use for amorphous Ta–N, Ta–Si–N, Ti–Si–N, W–N or a carbide. In 32 scored cases in metallic glasses the same barrier was on average 53% off, and too low in all. So these single hops' barriers and rates shouldn't be taken for those of long-range diffusion. No solution energy was checked. Sites differ, so in nitrides and carbides a case's mean solution energy has a standard error of about 0.24 eV (34% of its typical size), and its mean barrier one of 0.23 eV (18%). In other hosts those are 0.16 eV (26%) and 0.18 eV (16%)."], "members": [{"member": "amorphous TaC", "note": "In 1 of 6 places it took a host atom's site. Its record has doubts on 4 of 6 places.", "r²SCAN": 0.22, "PBEsol": -0.1, "RPBE": 0.27}, {"member": "amorphous Ta₅₀C₂₅N₂₅", "note": "Its record has doubts on 2 of 6 places.", "r²SCAN": 1.47, "PBEsol": 1.16, "RPBE": 1.43}, {"member": "amorphous Ta₅₀N₃₂O₁₈", "note": "In 1 of 6 places it took a host atom's site. Its record has doubts on 2 of 6 places.", "r²SCAN": 0.78, "PBEsol": 0.89, "RPBE": 1.35}], "agreement": {"margin": 0.05, "all methods": {"on_each_member's_sign": {"agree": 2, "disagree": 1}, "on_each_pair's_order": {"agree": 3, "disagree": 0}}, "PBEsol against r²SCAN": {"on_each_member's_sign": {"agree": 2, "disagree": 1}, "on_each_pair's_order": {"agree": 3, "disagree": 0}, "mean_difference": -0.173, "mean_absolute_difference_as_percent_of_the_mean_size": 30.0, "mean_absolute_difference_in_changes_between_members_as_percent_of_their_mean_size": 34.4}, "RPBE against r²SCAN": {"on_each_member's_sign": {"agree": 3, "disagree": 0}, "on_each_pair's_order": {"agree": 3, "disagree": 0}, "mean_difference": 0.193, "mean_absolute_difference_as_percent_of_the_mean_size": 26.7, "mean_absolute_difference_in_changes_between_members_as_percent_of_their_mean_size": 48.8}}}]}